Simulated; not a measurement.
{"formula": "MnNi4Ga3", "space_group": "R-3m", "property": "surface energy and work function", "of": {"face": "(0 0 0 1)", "terminations": ["half a plane of Ni, with Ga at 0.78 Å beneath it as cut", "half a plane of Ni, with Ga at 0.96 Å beneath it as cut"]}, "method": {"name": "r²SCAN on a slab", "program": "dft", "known_error": "In our r²SCAN tests on four faces of Fe and Ni, work functions were 0.25 to 1.0 eV too low, and Fe's mean surface energy matched measurement; other magnets' are untested."}, "notes": ["The slab was started in the crystal's magnetic order, and no other was tried at the face.", "The surface stress is rough: in our test on one face of a metal, it went from 0.8 to 1.9 N/m with the mesh and the thickness.", "The moments are sizes, for each element's outermost atoms, however deep those lie. Each is within a sphere whose radius is about 0.4 of its atom's shortest bond, so a change in that bond at the face changes the value by that alone.", "The cut leaves half of one plane on each side, and a face that ends in a whole plane can have very different values.", "The cut breaks 38.3 Ni–Ga (2.45 to 2.54 Å), 20.9 Ni–Ni (2.82 to 2.88 Å) and 3.5 Mn–Ni (2.56 Å) bonds per nm², for the two new faces together.", "The slab's two sides differ, so its energy and stress are their means, and any pair of numbers is in the order of the terminations.", "The slab is bare and stoichiometric. A learned potential (PET-OMat) chose its cut and starting positions, from which r²SCAN relaxed it, with its middle held. A reconstruction may have been missed, and no other thickness was tried.", "The remaining notes are on the crystal's structure and ground state.", "r²SCAN can give a metal moments that are too large, or that the real one lacks, and can choose the wrong order."], "structure": {"cell": {"a": 4.072, "c": 20.029}, "sites": [["Mn", "3a", 0, 0, 0], ["Ni", "6c", 0, 0, 0.1276], ["Ni", "6c", 0, 0, 0.3776], ["Ga", "3b", 0, 0, 0.5], ["Ga", "6c", 0, 0, 0.2536]], "relaxed_in": "r²SCAN", "starting_structure": "a calculated one from the Alexandria database", "slab": {"atoms": 32, "thickness_A": 13.4, "surface_cell": {"a": 4.07, "b": 7.05, "gamma": 90.0}}}, "values": {"mean_surface_energy_J_per_m2": 1.53, "work_function_eV": [4.6, 4.3], "mean_tensile_surface_stress_averaged_over_directions_N_per_m": 2.3, "outer_atoms_move_out_from_slab_middle_A": [{"Ni": -0.36}, {"Ni": -0.4}], "moment_within_spheres_of_topmost_atoms_μB": [{"Ni": 0.02, "Mn": 3.66}, {"Ni": 0.3, "Mn": 3.54}], "their_moment_within_spheres_in_the_crystal_μB": [{"Ni": 0.07, "Mn": 3.7}, {"Ni": 0.07, "Mn": 3.7}]}, "ground_state": {"method": "r²SCAN", "program": "dft", "energy_above_hull_meV_per_atom": 26, "magnetic_order": "ferromagnetic"}, "notes_on_the_results": {"notes": ["Another cut of this face gives 1.55 J/m², as the mean of its two sides.", "Another cut of this face gives 1.75 J/m²."]}, "run_times": {"this_property": ["The learned potential PET-OMat, first guess at the structure, which DFT may not use (8 atoms): 9 s on 4 vCPUs (AMD EPYC).", "The learned potential PET-OMat, screening and relaxations of candidate slabs, 3 runs (at most 96 atoms): from 33 s (1 face) to 3.6 min (15 faces) on 16 vCPUs, summing to 4.7 min.", "r²SCAN relaxation in a fixed cell, 8 runs (spin-polarised, cell with vacuum): from 26 s (16 atoms, 81 k-points, 4 steps) to 7.5 min (48 atoms, 30 k-points, 5 steps) on 16 vCPUs, summing to 29 min.", "r²SCAN single point (48 atoms, 70 k-points, spin-polarised, cell with vacuum): 8 s on one H100 GPU.", "r²SCAN single point, 12 runs (spin-polarised): from 40 s (16 atoms, 196 k-points, cell with vacuum) to 21 min (48 atoms, 56 k-points, cell with vacuum) on 16 vCPUs, summing to 57 min.", "Together these used 24 vCPU-hours and 8 s of an H100.", "These runs were for 8 cuts of its faces together."]}}